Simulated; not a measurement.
{"formula": "CuAlSnSe4", "space_group": "I-4", "property": "large polarons", "method": {"name": "r²SCAN+rVV10, by Fröhlich's model and Feynman's solution of it, from the band masses, the Born charges and the vibrations at Γ, with the response to a field in r²SCAN", "program": "dft", "known_error": "In our tests on six simple semiconductors and halides, the electrons' coupling lay within 20% of the value that follows from measurements in five (listed by Devreese, arXiv:cond-mat/0004497) and was half of it in CuCl (whose measured phonon we took from memory), and holes, edges of d or f bands and compounds of Pb, Bi or Po weren't tested."}, "notes": ["Spin–orbit coupling is left out. Where an edge is made of the levels of Sn or Se, other than s levels, it can change that carrier's mass severalfold, and the other values change with the mass.", "Masses are in electron masses, at the polar phonons' energy from each band edge, and α is the Fröhlich coupling. The model leaves out short-range forces, which can trap a carrier whatever its α.", "The remaining notes are on the crystal's structure and ground state.", "r²SCAN+rVV10 puts Cu's and Ag's filled d levels too high, so such a compound's gap is typically 0.6 to 1.1 eV too narrow, and can close."], "caution": "Some of these results are doubtful; see the notes after them.", "structure": {"cell": {"a": 5.561, "c": 11.12}, "sites": [["Cu", "2a", 0, 0, 0], ["Al", "2b", 0, 0, 0.5], ["Sn", "2c", 0, 0.5, 0.25], ["Se", "8g", 0.2257, 0.2719, 0.6244]], "relaxed_in": "r²SCAN+rVV10", "starting_structure": "a calculated one from the Materials Project"}, "values": {"electron_frohlich_coupling": 0.246, "electron_polaron_binding_meV": 7.3, "electron_polaron_mass_m_e": 0.19, "hole_frohlich_coupling": 0.497, "hole_polaron_binding_meV": 15, "hole_polaron_mass_m_e": 0.9, "mean_longitudinal_polar_phonon_meV": 30}, "ground_state": {"method": "r²SCAN+rVV10", "program": "dft", "energy_above_hull_meV_per_atom": 11, "magnetic_order": "none"}, "notes_on_the_results": {"notes": ["ε∞ is 8.24 and ε₀ is 10.6, and 1/ε∞ − 1/ε₀, as a mean over directions, is 0.0264. The longitudinal polar modes that screen most lie between 15 and 46 meV. One mean stands for them only roughly.", "Electrons, at Γ: the conductivity mass is 0.18, and α uses ⟨√m⟩² = 0.18. Summed over the polar modes, α is 0.25, and with a mean phonon of 30 meV the length √(ħ/2mω) is 26.9 Å. The polaron is bound by 7.3 meV, and its mass is 0.19.", "Holes, at Γ: the conductivity mass is 0.82, and α uses ⟨√m⟩² = 0.76. Summed over the polar modes, α is 0.50, and with a mean phonon of 30 meV the length √(ħ/2mω) is 12.9 Å. The polaron is bound by 15.0 meV, and its mass is 0.90. With the band's anisotropy, the coupling adds to the polaron's mass, to first order, as α = 0.57 would in a round band. By direction and band, the masses run from about 0.21 to 1.2 or more, so one mass stands for them only roughly.", "Each band within 0.12 eV of an edge is calculated out to 0.4 Å⁻¹ from it, and interpolated smoothly between the calculated directions. The conductivity mass is from the carriers' mean squared speed in those bands, by Boltzmann's weights. Their kT is set to two fifths of the phonons' energy, so that a parabolic band's current would be carried at that energy.", "For the coupling and the range of masses, a band is taken as a parabola in each direction, which understates α and the polaron's mass where it flattens further out. Where it doesn't reach the phonons' energy, the parabola is fitted where it comes nearest to that, and is rough. In the coupling, a split-off band counts by its Boltzmann factor at 300 K, or is left out if it's over 0.04 eV away and flat in some direction. A polaron's mass is the conductivity mass times the factor that Feynman's whole solution gives for the ellipsoid that best fits its band.", "With so narrow a calculated gap, ε∞ and a light band's mass can be far off, and the polarons' values with them."]}, "run_times": {"this_property": ["r²SCAN+rVV10 finite-difference Γ-point phonons with their ground state (7 atoms, 128 k-points): 33 s on 16 vCPUs (AMD EPYC).", "r²SCAN DFPT permittivity and Born charges with their ground state (7 atoms, 128 k-points, 432-point k-mesh for the density and further k-points of its own for the field's response): 56 s on 16 vCPUs (AMD EPYC).", "r²SCAN+rVV10 single point with band energies (7 atoms, 128 k-points, bands at 49 k-points): 17 s on 4 vCPUs (AMD EPYC).", "r²SCAN+rVV10 single point with band energies (7 atoms, 128 k-points, bands at 169 k-points): 77 s on 4 vCPUs (Intel Xeon).", "Together these used 30 vCPU-minutes."]}}